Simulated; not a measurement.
{"formula": "BaV2SiO8", "space_group": "P-3", "property": "electronic permittivity and Born charges", "method": {"name": "HSE06 perturbation theory, with the ions held, on the structure from r²SCAN", "program": "dft", "known_error": "In our tests of HSE06 on 19 crystals without moments, the electronic permittivity was typically 2% from the measured one, and at worst 35% too low."}, "notes": ["The indices and the reflectance, at normal incidence, hold well below the gap and above the vibrations, and the polarisability is by Clausius and Mossotti's relation. A single permittivity is a mean over directions, and the single index and the reflectance follow from the mean electronic permittivity. The principal indices are listed lowest first, and the birefringence is their spread.", "Tensors have x along a and y in the plane of a and b, and a Born tensor is that of the atom at its site's listed position, with a row for each direction of the field. An element's sites are numbered in the structure's order.", "The structure's stability wasn't tested in HSE06.", "The remaining notes are on the crystal's structure and ground state.", "In our tests on thirteen oxides of pentavalent V, the gap in r²SCAN was from 13% narrower than the measured one to 30% wider, and more often wider."], "structure": {"cell": {"a": 5.181, "c": 7.133}, "sites": [["Ba", "1a", 0, 0, 0], ["V", "2d", "1/3", "2/3", 0.285], ["Si", "1b", 0, 0, 0.5], ["O", "2d", "1/3", "2/3", 0.0532], ["O", "6g", 0.0841, 0.3065, 0.3522]], "relaxed_in": "r²SCAN", "starting_structure": "a calculated one from the Alexandria database"}, "values": {"electronic_permittivity": 3.44, "refractive_index": 1.86, "principal_refractive_indices": [1.827, 1.87, 1.87], "birefringence": 0.044, "reflectance_below_the_gap": 0.09, "electronic_polarisability_Å3_per_formula_unit": 17.8, "electronic_permittivity_tensor": [[3.5, 0, 0], [0, 3.5, 0], [0, 0, 3.34]], "born_charges_e": [{"site": "Ba", "mean": 2.72, "tensor": [[2.68, 0.09, 0], [-0.09, 2.68, 0], [0, 0, 2.79]]}, {"site": "V", "mean": 3.84, "tensor": [[3.98, -0.36, 0], [0.36, 3.98, 0], [0, 0, 3.56]]}, {"site": "Si", "mean": 5.63, "tensor": [[5.85, 1.12, 0], [-1.12, 5.85, 0], [0, 0, 5.18]]}, {"site": "O1", "mean": -1.56, "tensor": [[-0.96, -0.01, 0], [0.01, -0.96, 0], [0, 0, -2.76]]}, {"site": "O2", "mean": -2.15, "tensor": [[-1.16, -0.3, 0.03], [-0.15, -3.69, 0.85], [0.07, 0.87, -1.59]]}]}, "ground_state": {"method": "r²SCAN", "program": "dft", "energy_above_hull_meV_per_atom": 36, "magnetic_order": "none"}, "run_times": {"this_property": ["HSE06 single point (12 atoms, 18 k-points): 16 s on 16 vCPUs (Intel Xeon).", "HSE06 DFPT permittivity and Born charges with their ground state (12 atoms, 18 k-points, further k-points of its own for the field's response): 43 s on 16 vCPUs (Intel Xeon).", "Together these used 16 vCPU-minutes."]}}